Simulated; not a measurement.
{"formula": "NaTlZn2Br6", "space_group": "C2/c", "property": "relaxed structure and formation energy", "method": {"name": "r²SCAN+rVV10", "program": "our DFT code"}, "notes": ["A learned potential took the relaxation's first steps, and DFT finished it. No distortion of lower symmetry was looked for, except any that an order of spins or orbitals brings, so the crystal may be unstable against one.", "The values with spin–orbit coupling rest on a further run, with no atom moved. All the others leave it out. In our tests on six compounds, our DFT code and VASP differed by 0.01 eV per atom on average in the coupling's effect on the formation energy.", "The hull is built from a list of measured and predicted phases of these elements, in the same method. Most of those were relaxed by a learned potential and then loosely by DFT, which in a few left the potential's cell as it was.", "Without spin–orbit coupling, which lowers free atoms of Tl, Pb, Bi and Po, the cohesive energy is too high.", "A label such as Br1 counts that element's sites, in the structure's order.", "The formation energy is relative to bcc Na, hcp Tl, hcp Zn and solid Br₂.", "Our list of phases has no other structure of this formula, so none was compared.", "Without spin–orbit coupling, the gap in r²SCAN+rVV10 of a halide of Tl or Pb is typically about 10% too narrow.", "With spin–orbit coupling a gap in r²SCAN+rVV10 is usually too narrow, so it needn't be nearer the real one than the gap without."], "structure": {"cell": {"a": 13.681, "b": 13.703, "c": 6.806, "beta": 97.28}, "sites": [["Na", "4e", 0, 0.2126, 0.25], ["Tl", "4e", 0, 0.5972, 0.25], ["Zn", "8f", 0.1999, 0.0834, 0.7856], ["Br", "8f", 0.1233, 0.2195, 0.6211], ["Br", "8f", 0.1259, 0.3963, 0.191], ["Br", "8f", 0.1497, 0.0713, 0.1202]], "relaxed_in": "r²SCAN+rVV10", "before_relaxation": {"source": "a calculated one from the Alexandria database", "space_group": "C2/c", "cell": {"a": 14.051, "b": 13.999, "c": 7.111, "beta": 99.22}, "sites": [["Na", "4e", 0, 0.2048, 0.25], ["Tl", "4e", 0, 0.6015, 0.25], ["Zn", "8f", 0.2021, 0.0825, 0.7715], ["Br", "8f", 0.1232, 0.219, 0.6146], ["Br", "8f", 0.1251, 0.3996, 0.1871], ["Br", "8f", 0.1484, 0.0661, 0.0915]]}}, "values": {"formation_energy_eV_per_atom": -1.119, "energy_above_hull_meV_per_atom": 47, "cohesive_energy_eV_per_atom": 2.69, "band_gap_eV": 3.7, "gap_is_direct": false, "least_direct_gap_eV": 3.8, "density_g_per_cm3": 4.4, "volume_Å3_per_atom": 31.64, "magnetic_order": "none", "formation_energy_with_spin_orbit_eV_per_atom": -1.099, "band_gap_with_spin_orbit_eV": 3.53, "least_direct_gap_with_spin_orbit_eV": 3.6, "dimensions_of_bonding": 3, "is_polar": false, "nearest_neighbours_Å": {"Zn–Br": 2.35, "Na–Br": 2.85, "Tl–Br": 3.21}, "neighbours": {"Na": "6 Br (2 at 2.85, 2 at 3.03 and 2 at 3.10 Å) [NaBr₆ octahedron, angles 72 to 101°]", "Tl": "6 Br (2 at 3.21, 2 at 3.27 and 2 at 3.30 Å) [TlBr₆ octahedron, angles 67 to 109°]", "Zn": "4 Br at 2.35 to 2.47 Å [ZnBr₄ tetrahedron, angles 106 to 113°]", "Br1": "1 Zn at 2.35 Å, 1 Na at 2.85 Å and 1 Tl at 3.21 Å", "Br2": "1 Zn at 2.39 Å, 1 Na at 3.10 Å and 2 Tl at 3.27 and 3.30 Å", "Br3": "2 Zn at 2.46 and 2.47 Å (113° apart) and 1 Na at 3.03 Å"}, "lowest_mixture_of_other_formulas": [{"formula": "Na2ZnBr4", "space_group": "Pnma", "share_of_atoms": 0.35, "formation_energy_eV_per_atom": -1.464, "structure_is_from": "the Materials Project"}, {"formula": "Tl2ZnBr4", "space_group": "P2_1/m", "share_of_atoms": 0.35, "formation_energy_eV_per_atom": -0.998, "structure_is_by_analogy": true}, {"formula": "ZnBr2", "space_group": "I4_1/acd", "share_of_atoms": 0.3, "formation_energy_eV_per_atom": -1.011, "structure_is_from": "the Materials Project"}], "energy_above_that_mixture_meV_per_atom": 47}, "notes_on_the_results": {"notes": ["Through its 6 Br, Na shares edges with 3 Tl, and corners with 8 Zn. Through its 6 Br, Tl shares edges with 3 Na and 2 Tl, and corners with 6 Zn. Through its 4 Br, Zn shares corners with 4 Na, 3 Tl and 2 Zn (Zn–Br–Zn 113°).", "No moments survive from a start with parallel spins.", "The band gap is indirect, from a point near k = (0.9, 0, 0.15) to the zone-boundary point k = (0.5, 0.5, −0.5). The least direct gap lies at a point near k = (0.7, 0, 0.35). Here k is in the reciprocal axes of the conventional cell."], "on_the_method": {"known_error": "On compounds with a large volume per atom in our tests, it missed measured formation enthalpies by 0.06 eV per atom and volumes by 1.7% on average. Its competing phases and elements may have used any of our builds. Put on one zero, their energies agreed within 0.13 meV per atom in nine of ten, but about one magnetic run in fifty ended in another state."}}, "run_times": {"relaxation_and_ground_state": ["The learned potential PET-MAD, first guess at the structure, which DFT may not use (20 atoms): 18 s on 4 vCPUs (AMD EPYC).", "Our DFT code, r²SCAN+rVV10 single point (20 atoms, 16 k-points, spin-polarised): 10 s on 16 vCPUs (Intel Xeon).", "Our DFT code, r²SCAN+rVV10 single point (20 atoms, 12 k-points): 23 s on 4 vCPUs (Intel Xeon).", "Our DFT code, r²SCAN+rVV10 relaxation, 2 runs (20 atoms): 17 s (64 k-points, 2 steps) and 19 s (16 k-points, 8 steps) on 16 vCPUs (Intel Xeon).", "Our DFT code, r²SCAN+rVV10 single point with band energies, 3 runs (20 atoms, 16 k-points): from 8 s (bands at 15 k-points) to 17 s (bands at 58 k-points) on 16 vCPUs, summing to 37 s.", "Our DFT code, r²SCAN+rVV10+SOC single point with band energies, 2 runs (20 atoms, 12 k-points): 12 s (with a search for the band edges over many further k-points) and 19 s (bands at 13 k-points) on 16 vCPUs.", "Together these used 33 vCPU-minutes."]}}